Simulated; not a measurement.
{"formula": "GaCr3HfSe8", "space_group": "R3m", "property": "band gap", "method": {"name": "HSE06, without phonons or spin–orbit coupling, but for the values that name the coupling", "program": "dft", "known_error": "In our tests on 44 magnetic insulators of 3d metals, HSE06 missed the measured gap, mostly an edge of absorption, by 0.7 eV on average, and was usually too wide."}, "notes": ["Whether the gap is direct is judged in the zone of the magnetic cell, which is twice as large as the crystal's primitive cell and folds its bands.", "HSE06 can open a false gap in a magnetic chalcogenide, pnictide or intermetallic compound of V, Cr, Fe, Co or Ni that is really a metal, or make a real gap far too wide: in one of our tests three times the measured one.", "That is with the moments along c, and is only an estimate, since a magnet's band edges may be other states in the two methods.", "The remaining notes are on the crystal's structure and ground state.", "r²SCAN can choose the wrong magnetic order, or give one to a crystal that really has none."], "caution": "The crystal's structure or ground state is in some doubt; see the notes after the results.", "structure": {"cell": {"a": 7.465, "c": 18.258}, "sites": [["Ga", "3a", 0, 0, 0], ["Cr", "9b", 0.1586, 0.8414, 0.4594], ["Hf", "3a", 0, 0, 0.6058], ["Se", "3a", 0, 0, 0.3826], ["Se", "3a", 0, 0, 0.8662], ["Se", "9b", 0.1557, 0.8443, 0.7123], ["Se", "9b", 0.1647, 0.8353, 0.2012]], "relaxed_in": "r²SCAN", "starting_structure": "a guess, made by putting other elements into another crystal's structure, and relaxing or resizing it with learned potentials"}, "values": {"band_gap_eV": 1.05, "gap_type": "direct", "least_direct_gap_eV": 1.05, "band_gap_with_spin_orbit_eV": 0.92}, "ground_state": {"method": "r²SCAN", "program": "dft", "energy_above_hull_meV_per_atom": 8, "band_gap_eV": 0.73, "band_gap_with_spin_orbit_eV": 0.59, "magnetic_order": "antiferromagnetic"}, "notes_on_the_results": {"notes": ["The gap with spin–orbit coupling is HSE06's, less the 0.13 eV that the coupling takes from the gap in r²SCAN on this structure.", "The remaining notes are on the crystal's structure and ground state.", "The ground state's band edges weren't searched for again with spin–orbit coupling, so its gap with that may be too wide."]}, "run_times": {"this_property": ["HSE06 single point with band energies (26 atoms, 16 k-points, bands at 3 k-points, spin-polarised): 1.8 min on 32 vCPUs (AMD EPYC).", "PBEsol+U single point, 6 runs (26 atoms, 4 k-points, spin-polarised): 15 to 27 s each on 4 vCPUs (AMD EPYC), summing to 2.0 min.", "PBEsol+U search for the lowest filling of the orbitals (26 atoms, 4 k-points, spin-polarised, light settings): 14 s on 4 vCPUs (AMD EPYC).", "HSE06 single point with band energies (26 atoms, 16 k-points, bands at 3 k-points, spin-polarised): 6.8 min on 32 vCPUs (AMD EPYC).", "Together these used 4.7 vCPU-hours."]}}